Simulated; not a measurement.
{"formula": "V3O5F", "space_group": "Amm2", "property": "refractive index and optical absorption", "method": {"name": "r²SCAN+U by independent particles, moved to HSE06's gap, without excitons, local fields, phonons or spin–orbit coupling", "program": "dft", "known_error": "We have no test on magnets, and in our tests on 54 other crystals with direct gaps over 1.2 eV, it missed the refractive index measured below the gap by 3% on average."}, "notes": ["HSE06 can hold up moments and open a false gap in a compound that is really a metal, as many with one d electron or a mixed valence are.", "The onsets share the error of HSE06's gap. In our tests on seven magnetic oxides of Ti or V, HSE06's gap was 0.9 to 2.2 eV wider than the measured one.", "Coordinates of k are in the reciprocal axes of the conventional cell.", "The remaining notes are on the crystal's structure and ground state.", "In our tests on oxides, the gap in r²SCAN with a U missed measured ones by 0.5 eV on average, and was about as often too wide as too narrow.", "r²SCAN+U can choose the wrong magnetic order, or give one to a crystal that really has none."], "caution": "Some of these results are doubtful; see the notes after them.", "values": {"refractive_index_at_long_wavelengths": 2.65, "electronic_permittivity": 7.0, "refractive_index_at_589_nm": 3.52, "refractive_index_at_589_nm_by_polarisation": {"along a": 2.99, "along b": 4.28, "along c": 3.15}, "birefringence_at_long_wavelengths": 0.524, "birefringence_at_589_nm": 1.292, "abbe_number": null, "onset_of_direct_absorption_at_1_per_μm_eV": 1.77, "onset_above_band_gap_eV": 0.09, "onset_of_direct_absorption_at_10_per_μm_eV": 1.97, "direct_absorption_at_589_nm_per_μm": 12, "efficiency_of_an_ideal_solar_cell_0.5_μm_thick_by_direct_absorption_percent": 25.5}, "structure": {"cell": {"a": 9.064, "b": 6.232, "c": 6.53}, "sites": [["V", "2a", 0, 0, 0], ["V", "2b", 0.5, 0, 0.4973], ["V", "4c", 0.1551, 0, 0.4984], ["V", "4c", 0.3358, 0, 0.9572], ["O", "2a", 0, 0, 0.303], ["O", "2a", 0, 0, 0.6904], ["O", "4c", 0.3342, 0, 0.6921], ["O", "4e", 0.5, 0.1939, 0.9954], ["O", "8f", 0.1755, 0.2044, 0.9957], ["F", "4c", 0.3325, 0, 0.2911]], "relaxed_in": "r²SCAN+U (U = 1 eV on V)", "starting_structure": "a calculated one from the Alexandria database"}, "ground_state": {"method": "r²SCAN+U", "program": "dft", "energy_above_hull_meV_per_atom": 6, "magnetic_order": "ferromagnetic"}, "notes_on_the_results": {"notes": ["Every transition is moved up by 1.27 eV, which makes the least direct gap 1.75 eV, as in HSE06. The band gap in HSE06 is 1.68 eV, and without phonons nothing is absorbed between the two.", "The transition across r²SCAN+U's least direct gap, at a point near k = (0.5, 0, 0.44), is weak: its Kane energy 2|p|²/m is 0.03 eV, as a mean over polarisations (0.00 along a, 0.08 along b and 0.00 along c). No transition at that point up to 3.0 eV higher has a mean Kane energy of 1 eV.", "Some polarisation reaches 1 per μm at 1.75 eV, and at 1.93 eV all of them do, a spread of 0.17 eV. By axis, it is first reached at 1.93 eV along a, 1.75 eV along b and 1.92 eV along c.", "Up to 9 eV, the mean ε₂, smoothed by 0.1 eV, has peaks of 7.8 at 2.3 eV and 6.8 at 5.3 eV.", "Light of 589 nm lies above the direct gap, so the index there is the real part of a complex one, which we haven't tested and which can change fast with the wavelength. The mean index doesn't rise from 656 nm to 486, where it is 3.40 and 2.45, so it has no Abbe number.", "Sunlight (AM1.5G) offers 23.1 mA/cm² above the band gap of 1.68 eV, of which a film 500 nm thick on a mirror, with no reflection at its front, absorbs 20.2 by direct transitions. With only the radiative loss of a perfect absorber with that gap, a film's efficiency would be 25.5%. That is as uncertain as the absorption near the edge.", "The shift exceeds the gap that it corrects, so the strength of the absorption near the edge is uncertain. Where that absorption is strong, the index is uncertain too, even at long wavelengths. In a magnet one shift for all transitions is crude, and those within an ion's own shell, which colour many such crystals, are missing.", "The remaining notes are on the crystal's structure and ground state.", "The crystal lies 6 meV per atom above another structure of this formula, one from the Materials Project in space group Pmn2_1."]}, "run_times": {"this_property": ["HSE06 single point with band energies (18 atoms, 75 k-points, bands at 12 k-points, spin-polarised): 81 s on 16 vCPUs (AMD EPYC).", "r²SCAN+U single point with independent-particle optics (18 atoms, 192 k-points, 48-point k-mesh for the optics, 155 bands, k·p interpolation between the k-points, spin-polarised): 40 s on 16 vCPUs (AMD EPYC).", "r²SCAN+U single point with independent-particle optics (18 atoms, 192 k-points, 1 k-point for the optics, 51 empty bands, spin-polarised): 51 s on 16 vCPUs (AMD EPYC).", "Together these used 46 vCPU-minutes."]}}